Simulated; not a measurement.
{"formula": "Sm3MnAlS7", "space_group": "P6_3", "property": "surface energy and band edges", "of": {"face": "(1 1 -2 1)", "terminations": ["S, with S at 0.46 Å and MnS at 0.77 Å beneath it as cut", "S, with S at 0.50 Å and Sm at 0.98 Å beneath it as cut"]}, "method": {"name": "r²SCAN on a slab", "program": "our DFT code"}, "notes": ["The cut isn't flat, but goes round some atoms.", "The slab's two sides differ, so its energy and stress are their means, and any pair of numbers is in the order of the terminations.", "The slab is bare and stoichiometric. A learned potential (PET-OMat) chose its cut.", "The remaining notes are on the crystal's structure and ground state.", "Sm is calculated as trivalent, with its 4f electrons held in the core, so their moment and levels are left out. Its PAW file is pslibrary's, regenerated with an added f projector that was set by agreement with VASP.", "Sm's empty 4f level may really lie below the conduction band, and narrow the gap.", "r²SCAN can choose the wrong magnetic order, or give one to a crystal that really has none."], "caution": "Some of these results are doubtful; see the notes after them.", "structure": {"cell": {"a": 9.856, "c": 6.156}, "sites": [["Sm", "6c", 0.15, 0.3784, 0], ["Mn", "2a", 0, 0, 0.3104], ["Al", "2b", "1/3", "2/3", 0.4221], ["S", "2b", "1/3", "2/3", 0.784], ["S", "6c", 0.0954, 0.5745, 0.2715], ["S", "6c", 0.0991, 0.2397, 0.5751]], "relaxed_in": "r²SCAN", "starting_structure": "a calculated one from the Materials Project", "slab": {"atoms": 120, "thickness_A": 19.2, "surface_cell": {"a": 11.62, "b": 11.62, "gamma": 94.5}}}, "values": {"mean_surface_energy_J_per_m2": null, "ionisation_energy_eV": null, "electron_affinity_eV": null}, "ground_state": {"method": "r²SCAN", "program": "our DFT code", "energy_above_hull_meV_per_atom": 0, "magnetic_order_without_4f_moments": "antiferromagnetic"}, "notes_on_the_results": {"notes": ["Those differ slightly, which adds to the error of any difference between the runs, and can by itself fail a check.", "As cut, the slab has an electric field inside, from a polar cut or from charge that passes between its sides, and it wasn't relaxed. Another termination of this face needn't have one. Such a field tilts a slab's levels, and makes its energy depend on its thickness. So its figures are unreliable, and none is given as a value.", "The cut breaks 9.7 Sm–S (2.80 to 3.03 Å), 2.2 Mn–S (2.52 to 2.62 Å) and 0.7 Al–S (2.25 Å) bonds per nm², besides 2.2 Sm–S (3.74 Å), 1.5 Sm–Mn (3.46 Å) and 0.7 Mn–Mn (3.08 Å) contacts, for the two new faces together.", "The remaining notes are on the crystal's structure and ground state.", "Without a U, the gap in r²SCAN of a compound with moments on an open d shell can be several times too narrow."], "on_the_method": {"known_error": "None applies, since it gives no value."}}, "run_times": {"this_property": ["The learned potential PET-OMat, first guess at the structure, which DFT may not use (24 atoms): 12 s on 4 vCPUs (Intel Xeon).", "The learned potential PET-OMat, screening and relaxations of candidate slabs, 6 runs: from 67 s (at most 96 atoms, 1 face) to 3.5 min (at most 96 atoms, 13 faces) on 16 vCPUs, summing to 12 min.", "Our DFT code, r²SCAN single point, 21 runs (spin-polarised): from 9 s (24 atoms, 36 k-points) to 9.8 min (120 atoms, 6 k-points, cell with vacuum) on 16 vCPUs, summing to 71 min.", "Our DFT code, r²SCAN single point, 2 runs (120 atoms, 30 k-points, spin-polarised, cell with vacuum): 28 to 40 min each on 32 vCPUs.", "Our DFT code, r²SCAN relaxation in a fixed cell, 6 runs (spin-polarised, cell with vacuum): from 1.9 min (48 atoms, 6 k-points, 6 steps) to 4.6 min (120 atoms, 3 k-points, 6 steps) on 16 vCPUs (Intel Xeon), summing to 19 min.", "Our DFT code, r²SCAN single point with band energies, 4 runs (spin-polarised): from 19 s (24 atoms, 36 k-points, bands at 1 k-point) to 18 min (120 atoms, 8 k-points, bands at 17 k-points, cell with vacuum) on 16 vCPUs, summing to 30 min.", "Our DFT code, HSE06 single point with band energies (24 atoms, 36 k-points, bands at 2 k-points, spin-polarised): 10 min on 16 vCPUs (AMD EPYC).", "Our DFT code, HSE06 single point (48 atoms, 4 k-points, spin-polarised, cell with vacuum): 34 min on 16 vCPUs (AMD EPYC).", "Our DFT code, HSE06 single point, 2 runs (72 atoms, 2 k-points, spin-polarised, cell with vacuum): 26 to 45 min each on 32 vCPUs.", "Our DFT code, r²SCAN single point, 2 runs (72 atoms, spin-polarised, cell with vacuum): 10 min (9 k-points) and 15 min (36 k-points) on 16 vCPUs (Intel Xeon).", "Together these used 128 vCPU-hours.", "These runs were for 8 cuts of its faces together."]}}